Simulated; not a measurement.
{"formula": "PtGe2Te2Se2", "space_group": "C2/m", "property": "spin–orbit splittings at the band edges", "method": {"name": "r²SCAN with spin–orbit coupling", "program": "dft", "known_error": "In our tests on 11 semiconductors with no atom heavier than tellurium, r²SCAN's split-off energies were typically 5% under the measured ones (in Carrier and Wei, arXiv:cond-mat/0403409), while its gaps are usually too narrow, and its spin splittings have had only one test against measurement (Sakano et al., arXiv:1205.3005)."}, "notes": ["The bands, and so the gap, were made self-consistent with spin–orbit coupling, with no atom moved.", "The crystal has an inversion, which with time reversal keeps every level twofold, so no band's spins are split.", "Coordinates of k are in the reciprocal axes of the conventional cell.", "The remaining notes are on the crystal's structure and ground state.", "Without spin–orbit coupling, a narrow gap in r²SCAN+rVV10 of a compound of Sb, Te, Hg or Tl can be too wide as well as too narrow."], "values": {"r²SCAN_gap_without_the_coupling_eV": 0.15, "r²SCAN_gap_with_the_coupling_eV": 0.12, "valence_top_at": "near k = (0.58, 0, −0.67)", "conduction_bottom_at": "Γ", "valence_spin_splitting_meV": 0, "valence_spin_splitting_coefficient_α_eV_Å": 0, "conduction_spin_splitting_meV": 0, "conduction_spin_splitting_coefficient_α_eV_Å": 0}, "structure": {"cell": {"a": 11.452, "b": 3.821, "c": 9.067, "beta": 116.64}, "sites": [["Pt", "2a", 0, 0, 0], ["Ge", "4i", 0.2392, 0, 0.1893], ["Te", "4i", 0.4727, 0, 0.187], ["Se", "4i", 0.1878, 0, 0.6204]], "relaxed_in": "r²SCAN+rVV10", "starting_structure": "a calculated one from the Alexandria database"}, "ground_state": {"method": "r²SCAN+rVV10", "program": "dft", "energy_above_hull_meV_per_atom": 61, "magnetic_order": "none"}, "notes_on_the_results": {"notes": ["Without the coupling, neither edge is a threefold level that lies clear of the other bands, so no split-off energy is given."]}, "run_times": {"this_property": ["r²SCAN single point, 2 runs (7 atoms): 11 s (60 k-points) and 18 s (240 k-points) on 4 vCPUs (AMD EPYC).", "r²SCAN single point with band energies (7 atoms, 135 k-points, bands at 232 k-points): 12 s on 16 vCPUs (AMD EPYC).", "r²SCAN single point with band energies, 3 runs (7 atoms, 135 k-points): from 12 s (bands at 10 k-points) to 13 s (bands at 25 k-points) on 4 vCPUs (AMD EPYC), summing to 38 s.", "r²SCAN+SOC single point with band energies (7 atoms, 108 k-points, with a search for the band edges over many further k-points): 17 s on 16 vCPUs (AMD EPYC).", "Together these used 12 vCPU-minutes."]}}